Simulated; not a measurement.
{"material": "amorphous SiO₂/largely crystalline HfO₂ with an oxide layer of 75% Zr and 25% La", "family": "dipole layers between amorphous silica and largely crystalline hafnia", "design": {"dopant": "La", "codopant": "Zr", "share": 75}, "added_cations_1e14_per_cm2": {"La": 1.81, "Zr": 5.44}, "method": "Learned potentials made this structure. NEP89 quenched the two films, and PET-MAD relaxed them, and then, with every mass set to 25 u, melted the middle of the stack at 5000 K, held it at 3200 K for 4.5 ps, cooled it to 1400 K in 9 ps and then to 100 K, and relaxed it. r²SCAN at 500 eV (PAW, Γ point, dipole correction) then relaxed it for up to 12 steps, towards 0.12 eV/Å. Atoms tagged 0 stayed where the potentials put them, and those tagged 2 moved as one body. The undoped stacks' and crystalline oxides' values were calculated beforehand in the DFT code, with the same PAW files. A threshold shift is the vacuum step of a blank, which is the same stack with a layer of HfO₂, less this stack's.", "check_against_measurements": "This method missed its check: for six elements, differences between mean shifts were 0.32 V off, where 0.25 was allowed and predicting no change gives 0.44. That supports a large change's direction, and not its size. The other quantities are unchecked. No measured shift was compared for Zr.", "limits": "There is no silicon channel, gate metal or fixed charge, and the layer was put at the interface by hand. The potentials have no explicit long-range electrostatics. PET-MAD's energies favour large dipoles more than r²SCAN's do, so it probably exaggerates differences between layers. The slab's free faces can set its gap. The melt's height is fixed by an assumed volume for each oxide, which the added thickness mostly repeats.", "note": "This is one small glass. Its step scatters from glass to glass by 0.6 to 1.2 V, depending on the layer, so only the mean of many is a prediction. A state's shares are as the DFT code divides it among the atoms, and another division would give other shares.", "zero_of_the_shifts": "The blank only adds HfO₂ to HfO₂, which should shift nothing, yet its vacuum step lies 0.26 ± 0.05 V from that of the stack with no layer, for an unknown cause. So the zero of these shifts is unsure by about that much, and those from the blank were mostly more negative than the measured ones. This layer's mean shift is negative from the blank and positive from the stack with no layer, so the calculation doesn't show which way it moves a threshold.", "threshold_shift_of_all_cells_V": {"mean": -0.254, "standard_error": 0.067, "cells": 128, "mean_from_the_stack_with_no_layer": 0.01}, "r2SCAN": {"vacuum_step_hafnia_less_silica_eV": -1.931, "slab_gap_eV": 4.211, "highest_filled_state_shares": {"O": 0.96, "Si": 0.02, "Hf": 0.02, "Zr": 0.01, "La": 0.0}, "lowest_empty_state_shares": {"O": 0.41, "Si": 0.0, "Hf": 0.39, "Zr": 0.18, "La": 0.02}, "threshold_shift_V": 0.516, "largest_force_left_eV_per_angstrom": 0.09, "dopants": {"La": {"effective_coordination_number": 5.34, "oxygen_bond_angstrom": 2.385, "share_of_its_oxygens_on_Si": 0.27, "share_of_its_oxygens_on_Hf": 0.55}, "Zr": {"effective_coordination_number": 5.78, "oxygen_bond_angstrom": 2.114, "share_of_its_oxygens_on_Si": 0.36, "share_of_its_oxygens_on_Hf": 0.64}}, "Si_O_Si_bridges": 41, "oxygens_on_one_Si": 14, "O_O_bonds": 0}, "structure_from_the_learned_potentials": {"cell_angstrom": [10.5, 10.5, 29.0], "elements": "O O O O O Si Si O Si Si Si O Si Si O O O Si O Si Si O O Si Si Si O O O O O Si O O O O O O O O Si O O O Si O O O O O O O O Si O O O Si Si O Si Si Si O Si O Si O O O O O Hf O O O Hf O Hf O O O O O O O Hf O O O Hf Hf O O O O Hf O O O O O O Hf Hf O Hf O Hf O O Hf O O Hf Hf O O Hf O Hf O Hf O Hf O Hf O O Hf O Hf O O Hf O O O O O O O Hf Hf O O Zr O Zr O Zr O O O O La O Zr O Zr O O O Zr La O O", "tags": "10101100000011110010110100110001001100111010000101011100101101001011011021122222121211221221222121211111111222211122211221121112221212122121121111111111111111111111111", "positions_angstrom": [[8.678, 7.585, 10.584], [6.463, 9.793, 5.164], [7.786, 5.754, 12.274], [7.145, 3.904, 5.545], [0.346, 7.644, 14.348], [9.33, 0.802, 8.956], [5.062, 9.721, 6.002], [4.737, 3.018, 6.088], [2.286, 0.317, 6.082], [1.471, 7.931, 7.35], [6.609, 5.971, 8.437], [3.157, 4.156, 7.818], [1.79, 7.327, 10.257], [8.209, 6.038, 10.743], [1.236, 8.014, 8.914], [3.5, 7.08, 13.92], [5.326, 6.929, 8.062], [5.747, 4.28, 6.28], [3.076, 8.18, 10.734], [3.699, 2.698, 7.278], [9.729, 8.763, 11.024], [5.164, 1.562, 10.871], [3.79, 0.089, 5.446], [2.879, 5.542, 14.036], [8.681, 3.822, 6.113], [6.807, 9.943, 8.431], [9.752, 9.99, 9.898], [7.028, 0.332, 12.284], [4.597, 8.189, 5.892], [6.177, 4.528, 7.83], [0.676, 4.201, 8.457], [3.822, 1.791, 9.957], [8.748, 3.639, 7.732], [8.982, 10.395, 5.225], [0.583, 7.82, 11.26], [6.781, 5.92, 10.006], [1.889, 9.407, 6.793], [8.011, 6.479, 7.716], [9.745, 2.231, 9.664], [7.715, 0.782, 8.769], [2.187, 4.319, 9.14], [4.516, 2.015, 8.496], [9.994, 3.646, 14.427], [9.978, 0.842, 7.441], [9.97, 1.032, 5.825], [5.452, 10.163, 7.541], [8.366, 7.775, 5.402], [2.756, 3.077, 10.113], [2.732, 6.909, 7.098], [9.472, 9.399, 12.509], [0.962, 0.732, 5.217], [2.116, 9.897, 12.553], [10.094, 0.902, 14.268], [3.179, 9.68, 11.363], [9.45, 2.54, 5.466], [2.49, 1.681, 6.955], [6.764, 4.389, 14.364], [7.912, 9.303, 5.743], [5.858, 0.106, 11.229], [6.276, 9.626, 9.941], [9.066, 6.73, 6.457], [7.288, 5.813, 13.786], [4.341, 6.862, 6.753], [4.889, 5.607, 5.848], [0.188, 2.253, 15.012], [9.337, 5.275, 5.775], [9.707, 3.746, 9.032], [2.998, 0.388, 10.242], [0.046, 7.358, 6.787], [2.178, 5.754, 9.955], [9.197, 4.881, 10.128], [7.828, 9.237, 7.377], [9.65, 9.373, 22.296], [1.363, 4.086, 18.205], [6.851, 2.86, 16.568], [0.263, 0.623, 22.017], [6.982, 7.622, 23.387], [5.83, 2.373, 23.826], [4.391, 2.371, 22.307], [3.022, 9.364, 23.769], [9.265, 9.338, 20.18], [0.578, 5.873, 23.832], [4.396, 2.224, 16.156], [5.831, 5.876, 23.826], [6.876, 5.893, 19.651], [9.355, 2.418, 20.209], [6.983, 4.123, 23.392], [3.021, 5.868, 23.78], [1.625, 9.435, 19.637], [0.264, 4.121, 22.02], [9.648, 2.373, 22.299], [2.637, 7.628, 19.689], [2.985, 0.621, 21.821], [5.511, 4.121, 22.01], [3.022, 2.363, 23.785], [9.413, 0.692, 18.32], [9.649, 5.873, 22.295], [1.585, 2.34, 20.01], [0.579, 2.37, 23.836], [9.182, 4.014, 18.222], [6.872, 2.521, 19.56], [4.152, 2.37, 20.014], [4.175, 5.792, 20.056], [5.301, 9.378, 18.359], [0.22, 5.79, 18.493], [1.643, 5.376, 13.002], [0.307, 5.68, 14.504], [5.512, 7.619, 22.001], [4.394, 5.869, 22.306], [2.988, 7.609, 21.821], [8.27, 2.377, 23.764], [8.025, 7.709, 19.771], [7.106, 5.395, 16.929], [8.642, 5.97, 14.66], [1.731, 7.618, 23.406], [1.729, 4.118, 23.412], [8.238, 4.123, 21.807], [4.14, 9.445, 20.145], [5.353, 6.049, 18.279], [8.238, 0.627, 21.807], [6.979, 0.624, 23.39], [4.673, 6.044, 16.267], [2.702, 0.635, 19.735], [8.27, 9.374, 23.757], [2.832, 4.098, 19.683], [1.601, 0.996, 17.807], [8.004, 0.556, 19.661], [2.986, 4.111, 21.828], [0.58, 9.371, 23.833], [4.395, 9.369, 22.298], [8.668, 9.006, 15.71], [1.731, 0.619, 23.408], [4.544, 9.513, 16.08], [0.266, 7.624, 22.012], [7.987, 4.158, 19.807], [5.831, 9.373, 23.82], [8.27, 5.877, 23.759], [1.662, 5.812, 20.034], [8.24, 7.621, 21.805], [6.761, 9.259, 19.832], [9.415, 5.855, 20.157], [5.509, 0.623, 22.005], [0.113, 2.388, 18.522], [4.746, 7.702, 15.243], [6.489, 7.165, 14.333], [9.942, 2.399, 16.472], [8.207, 7.19, 16.387], [6.607, 0.462, 18.052], [0.69, 9.459, 13.815], [9.946, 5.698, 16.532], [5.171, 4.078, 15.686], [4.06, 4.443, 14.07], [4.675, 9.766, 11.991], [1.621, 9.812, 15.62], [4.093, 7.672, 18.278], [0.226, 9.378, 17.624], [6.542, 7.824, 17.585], [5.429, 2.148, 18.124], [4.018, 0.545, 18.122], [8.485, 4.017, 16.161], [4.615, 4.136, 18.014], [9.19, 7.496, 18.141], [2.022, 5.471, 15.449], [2.926, 0.752, 16.224], [7.927, 0.066, 14.216], [1.776, 2.073, 15.146], [1.36, 7.371, 18.08]]}, "structure_after_r2SCAN": {"cell_angstrom": [10.5, 10.5, 29.0], "elements": "O O O O O Si Si O Si Si Si O Si Si O O O Si O Si Si O O Si Si Si O O O O O Si O O O O O O O O Si O O O Si O O O O O O O O Si O O O Si Si O Si Si Si O Si O Si O O O O O Hf O O O Hf O Hf O O O O O O O Hf O O O Hf Hf O O O O Hf O O O O O O Hf Hf O Hf O Hf O O Hf O O Hf Hf O O Hf O Hf O Hf O Hf O Hf O O Hf O Hf O O Hf O O O O O O O Hf Hf O O Zr O Zr O Zr O O O O La O Zr O Zr O O O Zr La O O", "tags": "10101100000011110010110100110001001100111010000101011100101101001011011021122222121211221221222121211111111222211122211221121112221212122121121111111111111111111111111", "positions_angstrom": [[8.782, 7.602, 10.438], [6.463, 9.793, 5.164], [8.049, 5.784, 12.185], [7.145, 3.904, 5.545], [0.888, 7.291, 14.112], [9.356, 0.787, 8.964], [5.062, 9.721, 6.002], [4.737, 3.018, 6.088], [2.286, 0.317, 6.082], [1.471, 7.931, 7.35], [6.609, 5.971, 8.437], [3.157, 4.156, 7.818], [1.888, 7.303, 10.212], [8.312, 6.065, 10.636], [1.272, 8.029, 8.914], [4.35, 6.774, 13.762], [5.326, 6.929, 8.062], [5.747, 4.28, 6.28], [3.189, 8.15, 10.654], [3.699, 2.698, 7.278], [9.854, 8.717, 10.969], [5.214, 1.564, 10.872], [3.79, 0.089, 5.446], [3.62, 5.285, 13.798], [8.681, 3.822, 6.113], [6.807, 9.943, 8.431], [9.838, 9.998, 9.908], [7.117, 0.305, 12.288], [4.597, 8.189, 5.892], [6.177, 4.528, 7.83], [0.676, 4.201, 8.457], [3.861, 1.781, 9.963], [8.748, 3.639, 7.732], [8.982, 10.395, 5.225], [0.678, 7.737, 11.228], [6.835, 5.932, 10.002], [1.889, 9.407, 6.793], [8.011, 6.479, 7.716], [9.765, 2.22, 9.663], [7.74, 0.765, 8.79], [2.195, 4.29, 9.134], [4.516, 2.015, 8.496], [10.691, 3.37, 14.187], [9.978, 0.842, 7.441], [9.97, 1.032, 5.825], [5.452, 10.163, 7.541], [8.366, 7.775, 5.402], [2.764, 3.047, 10.102], [2.732, 6.909, 7.098], [9.618, 9.237, 12.502], [0.962, 0.732, 5.217], [2.169, 9.807, 12.461], [10.507, 0.681, 14.193], [3.268, 9.644, 11.307], [9.45, 2.54, 5.466], [2.49, 1.681, 6.955], [7.395, 4.165, 14.244], [7.912, 9.303, 5.743], [5.921, 0.111, 11.243], [6.297, 9.622, 9.944], [9.066, 6.73, 6.457], [7.87, 5.617, 13.73], [4.341, 6.862, 6.753], [4.889, 5.607, 5.848], [0.824, 1.963, 14.797], [9.337, 5.275, 5.775], [9.726, 3.718, 9.009], [3.073, 0.356, 10.202], [0.046, 7.358, 6.787], [2.228, 5.737, 9.903], [9.258, 4.877, 10.066], [7.828, 9.237, 7.377], [10.478, 9.088, 22.067], [2.175, 3.812, 17.964], [7.541, 2.591, 16.335], [1.091, 0.339, 21.788], [7.81, 7.338, 23.158], [6.658, 2.088, 23.597], [5.219, 2.086, 22.078], [3.85, 9.08, 23.54], [10.095, 9.06, 19.932], [1.406, 5.589, 23.603], [5.055, 1.898, 15.979], [6.659, 5.592, 23.597], [7.674, 5.639, 19.472], [10.162, 2.148, 19.991], [7.811, 3.839, 23.163], [3.849, 5.583, 23.551], [2.464, 9.139, 19.462], [1.092, 3.837, 21.791], [10.476, 2.089, 22.07], [3.469, 7.322, 19.444], [3.813, 0.337, 21.592], [6.339, 3.836, 21.782], [3.85, 2.079, 23.556], [10.165, 0.465, 18.093], [10.477, 5.589, 22.066], [2.402, 2.08, 19.784], [1.407, 2.086, 23.607], [9.991, 3.769, 18.028], [7.678, 2.256, 19.313], [4.969, 2.053, 19.808], [4.985, 5.567, 19.821], [6.109, 9.104, 18.18], [1.018, 5.509, 18.238], [2.388, 5.168, 12.759], [1.029, 5.349, 14.25], [6.34, 7.335, 21.772], [5.222, 5.585, 22.077], [3.816, 7.324, 21.592], [9.098, 2.092, 23.535], [8.848, 7.426, 19.554], [7.961, 5.153, 16.852], [9.323, 5.632, 14.445], [2.559, 7.334, 23.177], [2.557, 3.834, 23.183], [9.066, 3.838, 21.578], [4.968, 9.109, 19.925], [6.179, 5.75, 18.056], [9.066, 0.343, 21.578], [7.807, 0.339, 23.161], [5.442, 5.637, 16.094], [3.499, 0.363, 19.514], [9.098, 9.089, 23.528], [3.638, 3.818, 19.439], [2.365, 0.71, 17.616], [8.79, 0.312, 19.442], [3.814, 3.826, 21.599], [1.408, 9.086, 23.604], [5.223, 9.085, 22.069], [9.537, 8.788, 15.473], [2.559, 0.334, 23.179], [5.236, 9.323, 15.785], [1.094, 7.339, 21.783], [8.783, 3.902, 19.586], [6.659, 9.088, 23.591], [9.098, 5.592, 23.53], [2.476, 5.515, 19.797], [9.069, 7.336, 21.576], [7.585, 8.981, 19.615], [10.235, 5.588, 19.934], [6.337, 0.338, 21.776], [0.905, 2.135, 18.298], [5.392, 7.41, 15.238], [7.231, 6.978, 14.45], [10.707, 2.229, 16.294], [9.007, 6.964, 16.116], [7.384, 0.186, 17.84], [0.941, 9.184, 13.845], [10.717, 5.427, 16.282], [5.777, 3.718, 15.446], [4.725, 4.106, 13.822], [4.734, 9.772, 11.99], [2.202, 9.488, 15.468], [4.882, 7.396, 17.931], [0.975, 9.107, 17.54], [7.308, 7.581, 17.313], [6.181, 1.853, 17.911], [4.792, 0.225, 17.908], [9.202, 3.777, 15.969], [5.364, 3.835, 17.86], [9.972, 7.211, 17.903], [2.76, 5.221, 15.21], [3.598, 0.407, 15.97], [8.276, -0.118, 14.098], [2.407, 1.687, 14.87], [2.168, 7.088, 17.868]]}, "run_times": ["melt and quench of 2 cells with the learned potential PET-MAD, 64 runs (167 atoms): 2,457 to 5,868 s each on 4 vCPUs (AMD EPYC, Intel Xeon).", "r²SCAN relaxation, 128 runs (167 atoms): 83 to 925 s each on 16 vCPUs (AMD EPYC, Intel Xeon).", "HSE06 single point, 4 runs (167 atoms): 431 to 597 s each on 16 vCPUs (AMD EPYC)."]}